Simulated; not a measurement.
{"formula": "Na2LiBiBr6", "space_group": "R3", "property": "orbital make-up of the electronic states", "method": {"name": "r²SCAN+rVV10, with Löwdin's projections of the states", "program": "our DFT code", "known_error": "In our tests on 61 crystals, our DFT code and VASP agreed within 0.05 eV on a centre and 1 point on a share nine times in ten, but another choice of orbitals often changes a share by 10 to 60% of itself, and typically moves a centre by 0.1 eV, or by 0.3 for an early metal's d and 0.7 for a metal's p."}, "notes": ["Our DFT code projects the states on free atoms' orbitals, made orthogonal by Löwdin's method, and our own script averages over energy, so counts and shares are approximate.", "A shell's centre is the mean energy of the middle 80% of its filled states, over all its element's atoms, and its marks are the means around their 10% and 90% points. Its count includes its share of the bonds, so a formally empty shell has one too.", "Energies are from the valence-band top, and states are counted down to −17 eV. A shell may have gaps between its marks, so its centre is a mean and needn't be a level. Weight in a distant band can pull a mark far out, and the centre too.", "The shares of the highest filled and the lowest empty state are means over any states that are degenerate with them. Those within 0.3 eV can differ, since a flatter band nearby can outweigh that state.", "The rest of the states lies in shells that aren't named, such as most elements' outer s, or in no orbital, as between the atoms. Most metals' empty p shells aren't projected on, so their neighbours' counts and shares take in part of that weight.", "These states are calculated without spin–orbit coupling, which would split Bi 6p and Br 4p.", "The remaining notes are on the crystal's structure and ground state.", "Without spin–orbit coupling, the gap in r²SCAN+rVV10 of a compound of Pb, Bi or Po can be far wider than the real one, as it is in PbTe and Bi₂Te₃.", "With spin–orbit coupling a gap in r²SCAN+rVV10 is usually too narrow, so it needn't be nearer the real one than the gap without."], "structure": {"cell": {"a": 7.072, "c": 20.725}, "sites": [["Na", "3a", 0, 0, 0], ["Na", "3a", 0, 0, 0.495], ["Li", "3a", 0, 0, 0.6681], ["Bi", "3a", 0, 0, 0.3181], ["Br", "9b", 0.0117, 0.3268, 0.5819], ["Br", "9b", 0.0015, 0.6459, 0.0707]], "relaxed_in": "r²SCAN+rVV10", "starting_structure": "a calculated one from the Alexandria database"}, "values": {"filled_shells": {"Bi 6s": {"electrons_per_atom": 2.0, "centre_eV": -9.14, "lower_mark_eV": -12.3, "upper_mark_eV": -2.6}, "Bi 6p": {"electrons_per_atom": 2.0, "centre_eV": null, "lower_mark_eV": null, "upper_mark_eV": -2.4}, "Br 4p": {"electrons_per_atom": 5.5, "centre_eV": -1.33, "lower_mark_eV": -2.8, "upper_mark_eV": -0.5}}, "shares_within_0.3_eV_of_the_valence_band_top_percent": {"Br 4p": 88, "Bi 6s": 12, "the rest": 1}, "shares_within_0.3_eV_of_the_conduction_band_bottom_percent": {"Bi 6p": 61, "Br 4p": 28, "the rest": 11}, "shares_of_the_highest_filled_state_percent": {"Br 4p": 88, "Bi 6s": 11}, "shares_of_the_lowest_empty_state_percent": {"Bi 6p": 59, "Br 4p": 26, "the rest": 15}}, "ground_state": {"method": "r²SCAN+rVV10", "program": "our DFT code", "energy_above_hull_meV_per_atom": 15, "magnetic_order": "none"}, "notes_on_the_results": {"notes": ["Part of Bi 6p lies far down, among the s bands, which pull its lower mark down to −11.8 eV, and can pull its centre too, which comes out at −3.68 eV, so neither is given as a value."]}, "run_times": {"this_property": ["Our DFT code, r²SCAN+rVV10 single point with density of states (10 atoms, 5×5×5 k-mesh, 10×10×10 k-mesh for the density of states): 34 s on 16 vCPUs (Intel Xeon)."]}}